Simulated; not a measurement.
{"formula": "RbKHgZnAs2", "space_group": "P3m1", "property": "electric field gradients and quadrupole couplings", "method": {"name": "r²SCAN+rVV10", "program": "dft", "known_error": "These runs use's own PAW data, which differ from the ground state's."}, "notes": ["The gradients are for atoms at rest. Vzz is the tensor's principal value of largest size. A coupling is the size of eQVzz/h, for the isotope's tabulated quadrupole moment Q (Stone, IAEA, INDC(NDS)-0833, 2021). A site's number counts its element's sites in the structure's order.", "Spin–orbit coupling is left out, which can move the gradients at and beside Hg. In our tests it moved some heavy elements' by next to nothing, and Bi's in Bi₂Se₃ by over half.", "We haven't compared a gradient at Hg with measurement, so the known error doesn't cover it."], "caution": "The crystal's structure or ground state is in some doubt; see the notes after the results.", "values": {"sites": {"Rb": {"Vzz_1e21_V_per_m2": -3.43, "asymmetry": 0.0, "isotope": "87Rb", "quadrupole_coupling_size_MHz": 11.1, "highest_NQR_line_MHz": 5.53}, "K": {"Vzz_1e21_V_per_m2": -0.76, "asymmetry": 0.0, "isotope": "39K", "quadrupole_coupling_size_MHz": 1.11, "highest_NQR_line_MHz": 0.556}, "Hg": {"Vzz_1e21_V_per_m2": 57.3, "asymmetry": 0.0, "Vzz_axis": "along c", "isotope": "201Hg", "quadrupole_coupling_size_MHz": 537, "highest_NQR_line_MHz": 268}, "Zn": {"Vzz_1e21_V_per_m2": 11.3, "asymmetry": 0.0, "isotope": "67Zn", "quadrupole_coupling_size_MHz": 33.3, "highest_NQR_line_MHz": 9.99}, "As1": {"Vzz_1e21_V_per_m2": -12.4, "asymmetry": 0.0, "isotope": "75As", "quadrupole_coupling_size_MHz": 93.6, "highest_NQR_line_MHz": 46.8}, "As2": {"Vzz_1e21_V_per_m2": -16.2, "asymmetry": 0.0, "isotope": "75As", "quadrupole_coupling_size_MHz": 122, "highest_NQR_line_MHz": 60.9}}}, "structure": {"cell": {"a": 4.401, "c": 10.276}, "sites": [["Rb", "1a", 0, 0, 0], ["K", "1a", 0, 0, 0.4962], ["Hg", "1b", "1/3", "2/3", 0.7349], ["Zn", "1c", "2/3", "1/3", 0.2586], ["As", "1b", "1/3", "2/3", 0.2576], ["As", "1c", "2/3", "1/3", 0.7429]], "relaxed_in": "r²SCAN+rVV10", "starting_structure": "a calculated one from the Open Quantum Materials Database"}, "ground_state": {"method": "r²SCAN+rVV10", "program": "dft", "energy_above_hull_meV_per_atom": 39, "magnetic_order": "none"}, "notes_on_the_results": {"notes": ["At Rb, K, Zn, As1 and As2, a coarser mesh of k-points may change the gradient by up to a quarter, or by 0.04 × 10²¹ V/m² where it is small.", "The remaining notes are on the crystal's structure and ground state.", "The ground state's bands, in r²SCAN+rVV10, touch or overlap only slightly, and that functional can close a real gap."]}, "run_times": {"this_property": ["r²SCAN+rVV10 single point with electric field gradients (6 atoms, 2,888 k-points): 90 s on 4 vCPUs (Intel Xeon).", "r²SCAN+rVV10 single point with electric field gradients on a coarser k-mesh as a check (6 atoms, 1,125 k-points): 58 s on 4 vCPUs (Intel Xeon).", "Together these used 9.9 vCPU-minutes."]}}